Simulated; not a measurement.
{"formula": "LaPd5P", "space_group": "P4/mmm", "property": "plasma frequency and Fermi velocity", "method": {"name": "r²SCAN", "program": "The DFT code and BoltzTraP2 26.3.1", "known_error": "In our tests on 28 metals, its plasma frequencies missed the measured ones by 13% in the median and were mostly too high, most of all in the magnets Fe and FeSn, at 1.7 and 2.6 times the measured."}, "notes": ["BoltzTraP2 interpolated the bands from 405 irreducible k-points. The sums over the Fermi surface are at 300 K, without spin–orbit coupling. The plasma frequency is Drude's, unscreened. All electrons are taken to have one mean free path λ, which isn't calculated. Correlations that make electrons heavier are left out."], "values": {"plasma_frequency_eV": 3.35, "rms_fermi_velocity_1e5_m_per_s": 4.39, "resistivity_times_mean_free_path_1e-16_ohm_m2": 21.3, "lowest_plasma_frequency_eV": 3.31, "highest_plasma_frequency_eV": 3.38, "resistivity_times_mean_free_path_along_best_axis_1e-16_ohm_m2": 19.9, "resistivity_times_mean_free_path_along_worst_axis_1e-16_ohm_m2": 24.7}, "structure": {"cell": {"a": 4.09, "c": 7.176}, "sites": [["La", "1a", 0, 0, 0], ["Pd", "1c", 0.5, 0.5, 0], ["Pd", "4i", 0, 0.5, 0.3069], ["P", "1d", 0.5, 0.5, 0.5]], "relaxed_in": "r²SCAN", "starting_structure": "a calculated one from the Alexandria database"}, "ground_state": {"method": "r²SCAN", "program": "dft", "energy_above_hull_meV_per_atom": 97, "magnetic_order": "none"}, "notes_on_the_results": {"notes": ["The plasma frequency is 3.38 eV in the ab plane and 3.31 along c, with a root mean square of 3.35. On their own k-mesh, these sums have 0.38 states per eV and atom at the Fermi level.", "The resistivity times λ is 19.9 × 10⁻¹⁶ Ω m² in the ab plane and 24.7 along c, with a harmonic mean of 21.3."]}, "run_times": {"this_property": ["r²SCAN single point with band energies, 2 runs (7 atoms, 384 k-points): 27 s (bands at 168 k-points) and 32 s (bands at 72 k-points) on 4 vCPUs (Intel Xeon).", "r²SCAN single point with band energies, 3 runs (7 atoms, 384 k-points): from 6 s to 11 s (both of those: bands at 320 k-points) on 16 vCPUs, summing to 24 s.", "BoltzTraP2, band interpolation and Boltzmann transport, 3 runs (7 atoms, 3 bands): from 4 s (72 irreducible k-points) to 6 s (405 irreducible k-points) on 4 vCPUs (AMD EPYC), summing to 16 s.", "Together these used 11 vCPU-minutes."]}}